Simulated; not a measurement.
{"formula": "TaV4B6", "space_group": "Cmmm", "property": "plasma frequency and Fermi velocity", "method": {"name": "r²SCAN", "program": "The DFT code and BoltzTraP2 26.3.1", "known_error": "In our tests on 28 metals, its plasma frequencies missed the measured ones by 13% in the median and were mostly too high, most of all in the magnets Fe and FeSn, at 1.7 and 2.6 times the measured."}, "notes": ["BoltzTraP2 interpolated the bands from 872 irreducible k-points. The sums over the Fermi surface are at 300 K, without spin–orbit coupling. The plasma frequency is Drude's, unscreened. All electrons are taken to have one mean free path λ, which isn't calculated. Correlations that make electrons heavier are left out."], "structure": {"cell": {"a": 3.006, "b": 21.34, "c": 3.106}, "sites": [["Ta", "2a", 0, 0, 0], ["V", "4i", 0, 0.3815, 0], ["V", "4j", 0, 0.1957, 0.5], ["B", "4i", 0, 0.2737, 0], ["B", "4j", 0, 0.0883, 0.5], ["B", "4j", 0, 0.4563, 0.5]], "relaxed_in": "r²SCAN", "starting_structure": "a calculated one from the Open Quantum Materials Database"}, "values": {"plasma_frequency_eV": 4.17, "rms_fermi_velocity_1e5_m_per_s": 4.32, "resistivity_times_mean_free_path_1e-16_ohm_m2": 13.0, "lowest_plasma_frequency_eV": 3.73, "highest_plasma_frequency_eV": 4.59, "resistivity_times_mean_free_path_along_best_axis_1e-16_ohm_m2": 11.5, "resistivity_times_mean_free_path_along_worst_axis_1e-16_ohm_m2": 15.8}, "ground_state": {"method": "r²SCAN", "program": "dft", "energy_above_hull_meV_per_atom": 18, "magnetic_order": "none"}, "notes_on_the_results": {"notes": ["The plasma frequency is 4.59 eV along b, 4.15 along a and 3.73 along c, with a root mean square of 4.17. On their own k-mesh, these sums have 0.32 states per eV and atom at the Fermi level.", "The resistivity times λ is 11.5 × 10⁻¹⁶ Ω m² along b, 12.5 along a and 15.8 along c, with a harmonic mean of 13.0."]}, "run_times": {"this_property": ["r²SCAN single point with band energies, 5 runs (11 atoms, 585 k-points): from 9 s (bands at 144 k-points) to 17 s (bands at 872 k-points) on 16 vCPUs (AMD EPYC), summing to 64 s.", "BoltzTraP2, band interpolation and Boltzmann transport, 3 runs (11 atoms, 6 bands): from 4 s (144 irreducible k-points) to 9 s (872 irreducible k-points) on 4 vCPUs (AMD EPYC), summing to 19 s.", "Together these used 18 vCPU-minutes."]}}